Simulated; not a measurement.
{"subject": "2H-MoS₂ with Te on 6.25% of the S sites (2.3×10²¹ cm⁻³)", "series": ["Dopants on 6.25% of the S sites of 2H-MoS₂ (2.3×10²¹ cm⁻³)", "Te on S in 2H-MoS₂"], "host": {"name": "2H-MoS₂", "space_group": "P6_3/mmc", "conventional_vectors_ang": {"a": [3.173, 0.0, 0.0], "b": [-1.587, 2.748, 0.0], "c": [0.0, 0.0, 12.436]}, "about": "Its lattice was relaxed beforehand in our DFT code, with r²SCAN+rVV10. It's the bulk layered crystal, and not a monolayer. Where the cell has several layers, only one holds a dopant.", "conduction_edge_at": "0.53 of the way from Γ to K", "valence_edge_at": "Γ"}, "cell": {"about": "One neutral dopant in a periodic cell with the undoped lattice, so the dopants form an ordered array, all of them substitutional, with no pairs, clusters or compensating defects. It doesn't show whether so much can be dissolved, or how much of it would be active in a real sample. In particular, one neutral dopant can't form a negative DX centre by taking another's electron.", "formula": "Mo8S15Te", "nearest_dopants_apart_ang": 6.3, "vectors_ang": [[3.173, -5.496, 0.0], [-3.173, -5.496, 0.0], [0.0, 0.0, -12.436]]}, "structure": {"method": "r²SCAN+rVV10 in VASP 6.6.1 (our patched build), on a k-mesh of 4×4×4, shifted off Γ, with our own optimiser. PBEsol first relaxed 6 starts with no symmetry in a cell of 72 atoms: the dopant on its site, with its neighbours moved out or in, with a bond broken in either of two ways, and shaken. r²SCAN+rVV10 then relaxed the lowest few there, each with the symmetry that it nearly had, and the best once more with no symmetry and a bond stretched. The lowest, and up to three others that might be lower at this concentration, were then relaxed in this cell. A form with less symmetry is taken only if it's lower by about 0.03 eV. In r²SCAN+rVV10, a dopant whose valence differs from the replaced atom's began with a moment, and unless one is given lost it, or was lower without it. A hybrid's own relaxation, which wasn't run, might trap a carrier that this leaves free.", "site": "S site, beside 3 Mo", "point_group": "3m", "keeps_the_site's_symmetry": true, "dopant's_move_ang": 0.29, "bonds_ang": ["Mo 2.687", "Mo 2.687", "Mo 2.687"], "the_replaced_atom's_bonds_ang": ["Mo 2.405", "Mo 2.405", "Mo 2.405"], "atoms_near_the_dopant_ang": ["Te 0.000 0.000 0.000", "Mo 0.000 1.859 1.940", "Mo -1.610 -0.930 1.940", "Mo 1.610 -0.930 1.940"]}, "lattice_strain": {"method": "r²SCAN+rVV10 in VASP 6.6.1 (our patched build): the doped cell's stress, less the undoped cell's and corrected for the plane waves' cutoff and the forces left on its atoms, over the host's stiffness. This is the strain that would free the cell, to first order, averaged over the dopant's orientations. It includes the free carriers' own effect. The bands below are at the undoped lattice, and the gap's further change is the undoped host's under this strain, in r²SCAN+rVV10.", "known_error": "Against measured lattices, for 17 dopants in Si, Ge, diamond, GaAs, GaSb and two oxides, the median error in the strain over the dopants' density was 0.25 Å³, or 9%, with every sign right, which passed our check. In those oxides, Nb's in SrTiO₃ was 1% too large, and Sn's in In₂O₃ 37% too small. It has no layered host.", "mean_linear_strain_percent": 1.123, "by_axis_percent": {"across c": 0.558, "along c": 2.254}, "linear_strain_over_the_dopants'_density_ang3": 4.87, "gap's_further_change_eV": 0.111}, "bands": {"method": "Each method is a self-consistent run in VASP 6.6.1 (our patched build) on the structure above, with a Gaussian smearing of 0.08 eV and no spin–orbit coupling. Our own script unfolds its orbitals by projecting them on the host's Bloch states. A doped cell's band edge is where most of the weight of the host's edge state has gone, so the dopant's own states may lie in the gap beyond it. Where the dopant splits degenerate states, an edge or valley is the mean of those that fold onto one k-point of the cell. Changes are from the same cell with no dopant, and an edge's own shift is against the mean potential at the cores of the host's atoms beyond the dopant's neighbours. A share on an atom is that of the weight within all the atoms' spheres. Carriers count as free where over half of their orbital (or 35%, if that gives a whole number of them) lies on the host's few states nearest the edge, or nearly all on its nearest dozen, and the edge itself holds some. Two filled orbitals that share one such state evenly count as one. The plane waves reach 330 eV, with the PAW files Mo_sv, S_GW and Te_GW. The array folds host states near the conduction edge onto each other, and the dopant's self-consistent potential mixes them. The scattering potential is the root-mean-square matrix element between those that first become nearly level, about 0.02 eV from the edge and 1.14 Å⁻¹ apart, times the cell's volume. Where a second band is nearly level at the same wavevector, the mean includes the element with it too, which may be zero by symmetry. In the Born approximation the rate of scattering between them goes as its square. It isn't a mobility, and says nothing of scattering between other states. It's left out where the dopant mixes them strongly with further levels.", "known_error": "It missed our check on the differences between one host's dopants. In our tests on F in ZnO and Al in Si, a cutoff of 620 eV with finer grids moved the meta-GGAs' change of gap, Fermi level and mass by at most 1%. For Al in 54 atoms of Si, a finer k-mesh moved HSE06's by 3%, 1% and under 1%. The array's shape matters. For 147 dopants in two shapes of cell, scaled to one concentration, r²SCAN's change of gap differed by a median of 0.012 eV (28% of it), and for one in ten by over 0.04 eV, or more than its own size.", "HSE06, a screened hybrid": {"k_mesh": "3×3×3, through Γ", "spin": "It was run without spin.", "outcome": "It gives no free carriers.", "undoped_gap_eV": 1.489, "gap_change_eV": -0.135, "conduction_edge": {"shift_eV": -0.067, "weight_kept_percent": 95, "on_the_dopant_percent": 4.9, "split_between": [{"shift_eV": -0.123, "weight_percent": 52}, {"shift_eV": -0.024, "weight_percent": 30}, {"shift_eV": 0.032, "weight_percent": 12}]}, "valence_edge": {"shift_eV": 0.068, "weight_kept_percent": 95, "on_the_dopant_percent": 1.3}, "gap_between_the_cell's_filled_and_empty_bands_at_the_k_points_run_eV": 1.293, "next_valleys": [{"band": "conduction", "at": "K", "from_the_edge_when_undoped_eV": 0.002, "change_eV": 0.166}], "conduction_band_at_the_level_that_one_electron_for_each_dopant_would_reach": {"slope_over_the_undoped_band's": 1.11, "at_each_pair_of_k_points": [1.09, 1.12], "with_only_the_seven_nearest_put_down_to_the_array": 1.09, "with_the_array's_own_slowing": 1.04, "weight_kept_percent": 89, "on_the_dopant_percent": 4.0, "mostly_in_its_shell": "p", "on_the_replaced_atom_when_undoped_percent": 1.8}, "scattering_potential_for_electrons_eV_ang3": 16.0, "notes": ["The cell's own gap is narrower than that between these edges, since other states lie between them."]}, "r²SCAN, a meta-GGA": {"k_mesh": "6×6×6, shifted off Γ", "spin": "It was run without spin.", "outcome": "It gives no free carriers.", "undoped_gap_eV": 1.03, "gap_change_eV": -0.111, "conduction_edge": {"shift_eV": -0.054, "weight_kept_percent": 95, "on_the_dopant_percent": 4.5, "split_between": [{"shift_eV": -0.105, "weight_percent": 51}, {"shift_eV": -0.019, "weight_percent": 30}, {"shift_eV": 0.036, "weight_percent": 13}]}, "valence_edge": {"shift_eV": 0.057, "weight_kept_percent": 95, "on_the_dopant_percent": 1.2}, "gap_between_the_cell's_filled_and_empty_bands_at_the_k_points_run_eV": 0.863, "next_valleys": [{"band": "conduction", "at": "K", "from_the_edge_when_undoped_eV": 0.064, "change_eV": 0.142}], "conduction_band_at_the_level_that_one_electron_for_each_dopant_would_reach": {"slope_over_the_undoped_band's": 1.1, "at_each_pair_of_k_points": [1.07, 1.13], "with_only_the_seven_nearest_put_down_to_the_array": 1.09, "with_the_array's_own_slowing": 1.02, "weight_kept_percent": 90, "on_the_dopant_percent": 3.8, "mostly_in_its_shell": "p", "on_the_replaced_atom_when_undoped_percent": 1.8}, "scattering_potential_for_electrons_eV_ang3": 15.0, "notes": ["The cell's own gap is narrower than that between these edges, since other states lie between them."]}, "TASK, a meta-GGA made for band gaps": {"k_mesh": "6×6×6, shifted off Γ", "spin": "It was run without spin.", "outcome": "It gives no free carriers.", "undoped_gap_eV": 1.225, "gap_change_eV": -0.13, "conduction_edge": {"shift_eV": -0.059, "weight_kept_percent": 95, "on_the_dopant_percent": 4.2, "split_between": [{"shift_eV": -0.103, "weight_percent": 51}, {"shift_eV": -0.013, "weight_percent": 42}]}, "valence_edge": {"shift_eV": 0.071, "weight_kept_percent": 95, "on_the_dopant_percent": 1.1}, "gap_between_the_cell's_filled_and_empty_bands_at_the_k_points_run_eV": 0.973, "next_valleys": [{"band": "conduction", "at": "K", "from_the_edge_when_undoped_eV": -0.072, "change_eV": 0.16}], "conduction_band_at_the_level_that_one_electron_for_each_dopant_would_reach": {"slope_over_the_undoped_band's": 1.14, "at_each_pair_of_k_points": [1.14, 1.15], "with_only_the_seven_nearest_put_down_to_the_array": 1.11, "with_the_array's_own_slowing": 1.05, "weight_kept_percent": 87, "on_the_dopant_percent": 3.2, "mostly_in_its_shell": "p", "on_the_replaced_atom_when_undoped_percent": 1.8}, "scattering_potential_for_electrons_eV_ang3": 13.0, "notes": ["The cell's own gap is narrower than that between these edges, since other states lie between them.", "In this method the undoped conduction band has another state 0.07 eV further into the gap than the edge that is followed, and so a narrower gap than is given."]}, "LAK, a meta-GGA made for gaps and bonding": {"k_mesh": "6×6×6, shifted off Γ", "spin": "It was run without spin.", "outcome": "It gives no free carriers.", "undoped_gap_eV": 1.08, "gap_change_eV": -0.109, "conduction_edge": {"shift_eV": -0.046, "weight_kept_percent": 95, "on_the_dopant_percent": 4.2, "split_between": [{"shift_eV": -0.066, "weight_percent": 79}, {"shift_eV": 0.038, "weight_percent": 15}]}, "valence_edge": {"shift_eV": 0.063, "weight_kept_percent": 95, "on_the_dopant_percent": 1.2}, "gap_between_the_cell's_filled_and_empty_bands_at_the_k_points_run_eV": 0.923, "next_valleys": [{"band": "conduction", "at": "K", "from_the_edge_when_undoped_eV": 0.039, "change_eV": 0.147}], "conduction_band_at_the_level_that_one_electron_for_each_dopant_would_reach": {"slope_over_the_undoped_band's": 1.1, "at_each_pair_of_k_points": [1.08, 1.13], "with_only_the_seven_nearest_put_down_to_the_array": 1.08, "with_the_array's_own_slowing": 1.02, "weight_kept_percent": 89, "on_the_dopant_percent": 3.3, "mostly_in_its_shell": "p", "on_the_replaced_atom_when_undoped_percent": 1.8}, "scattering_potential_for_electrons_eV_ang3": 13.0}, "agreement": "The methods agree on the number of free carriers. At the undoped lattice the gap narrows in HSE06, r²SCAN, TASK and LAK."}, "run_times": ["PBEsol relaxation of a doped cell in VASP, 6 runs (72 atoms): 615 to 1,253 s each on 8 vCPUs (Intel Xeon).", "r²SCAN+rVV10 relaxation of a doped cell in VASP, 2 runs (72 atoms): 972 to 1,496 s each on 32 vCPUs (AMD EPYC, Intel Xeon).", "r²SCAN+rVV10 relaxation of a doped cell in VASP (24 atoms): 442 s on 8 vCPUs (AMD EPYC).", "r²SCAN+rVV10 stress of the doped cell in VASP (24 atoms): 828 s on 8 vCPUs (AMD EPYC).", "r²SCAN+rVV10 stress of the undoped cell in VASP (24 atoms): 735 s on 8 vCPUs (AMD EPYC).", "r²SCAN bands of the doped cell in VASP (24 atoms): 298 s on 16 vCPUs (AMD EPYC).", "r²SCAN bands of the undoped cell in VASP (24 atoms): 287 s on 16 vCPUs (AMD EPYC).", "TASK bands of the doped cell in VASP (24 atoms): 339 s on 16 vCPUs (Intel Xeon).", "TASK bands of the undoped cell in VASP (24 atoms): 285 s on 16 vCPUs (AMD EPYC).", "LAK bands of the doped cell in VASP (24 atoms): 352 s on 16 vCPUs (Intel Xeon).", "LAK bands of the undoped cell in VASP (24 atoms): 234 s on 16 vCPUs (AMD EPYC).", "HSE06 bands of the doped cell in VASP (24 atoms): 1,265 s on 32 vCPUs (Intel Xeon).", "HSE06 bands of the undoped cell in VASP (24 atoms): 1,545 s on 32 vCPUs (AMD EPYC)."]}